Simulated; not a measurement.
{"material": "A free film of polar orthorhombic (Pca2₁) Hf0.5Zr0.5O2 with (011) faces, 8 layers of cations thick, at its crystal's own lattice, with 2 × (F⁻ added on the polarisation's positive face and O replaced by F on its negative one) in the cell", "series": ["A free film of polar orthorhombic (Pca2₁) Hf0.5Zr0.5O2 with (011) faces, 8 layers of cations thick, at its crystal's own lattice. What changes is what cancels the polarisation's bound charge.", "A free film of polar orthorhombic (Pca2₁) Hf0.5Zr0.5O2 with (011) faces, 8 layers of cations thick, at its crystal's own lattice, with n × (F⁻ added on the polarisation's positive face and O replaced by F on its negative one) in the cell. What changes is the number n.", "A free film of a compound in the phase polar orthorhombic (Pca2₁) with (011) faces, 8 layers of cations thick, at its crystal's own lattice, with 2 × (F⁻ added on the polarisation's positive face and O replaced by F on its negative one) in the cell. What changes is the compound."], "method": "Plane-wave PAW DFT in VASP 6.6.1, with static nuclei and a 600 eV cutoff, on a neutral periodic film of Hf8Zr8O30F4 with 14 Å of vacuum and a dipole correction. It was cut from the crystal's r²SCAN+rVV10 structure (indexed on a cell of 5.248, 5.039 and 5.061 Å at 90.0°, 90.2° and 90.0°), with a face of 5.248 × 7.142 Å at 89.9°. Hf and Zr fill alternate planes, which cross the film. Energies are on a 2×1 k-mesh that is shifted off Γ. Levels are on a 2×2 one with Γ, which can miss a band's edge, and so are HSE06's energies, as differences from r²SCAN+rVV10's. One-shot HSE06 is HSE06's energy and levels on r²SCAN+rVV10's orbitals, without self-consistency. There is no vibrational energy, substrate or electrode. The learned potential PET-MAD, with an electrostatic term of ours, relaxed 1263 arrangements of a face on 2 cuts of the crystal, with the inside held, and then 66 whole films. It also relaxed 5 starts made from the forms that like films take at another thickness or strain, in a smaller cell or in a like compound, or from its own with Hf and Zr exchanged. This film comes from such a start. With steps from PET-MAD, r²SCAN+rVV10 relaxed 9 structures, and this is the lowest that keeps the phase. The others ended +0.07, +0.07, -0.10, +0.18, +0.22, +0.32, -0.47 and +1.04 eV from it. No larger cell was searched, and no other phase unless this film or a like one fell into it. Every atom was free, with no symmetry. The other functionals' values are single points on that structure and on its crystal's. By our own marks, a film keeps its phase if at most a twentieth of its middle layers' bonds break, as few are new, and as vectors they lie within 0.35 Å of the crystal's on average. A bond that moves by over 1.2 Å counts as broken.", "known_errors": ["We have no measured energy for this sort of ending.", "The crystals' ionisation energies in HSE06, one-shot or self-consistent, against 9 from photoemission on oxides and GaN: 7% off on average (our mark is 10%), and 3 are too large in size; the changes between them are 71% off (mark 50%), and 24 of 27 go the right way. This missed our marks.", "A search with twice the effort, from another seed, found a lower form, by over 0.02 J/m², in 3 of 34 films with an ending or moved ions that keep their phase. The largest gain was 0.09 J/m², or 8% of their mean surface energy.", "The records give the forms so found, but a film with no such start may have missed as much.", "In PBEsol, Quantum ESPRESSO's energies for each area differ from VASP's by 1.1% on average, in 82 of our bare films.", "On average over the 306 of our bare Hf0.5Zr0.5O2 films that had both, one-shot HSE06 differs from self-consistent HSE06 by 0.2% in the energy for each area, +0.05 eV (+0.6%) in the ionisation energy and +0.13 eV (+2.4%) in the gap."], "doubts": ["Some of these results are doubtful; see the notes after them."], "thickness_at_the_crystal's_density_nm": 1.43, "r²SCAN+rVV10_phase": "Of the 81 bonds that its middle has as cut, it has broken 1, and it has made 1 new. As vectors they lie 0.26 Å from the crystal's. The coordination there is 6.7. So it keeps its phase. It is only metastable, as another film that was found lies 0.47 eV a cell (29 meV per cation) lower in r²SCAN+rVV10, at the same lattice. Of the 81 bonds that that one's middle has as cut, it has broken 13, and it has made 3 new. As vectors they lie 0.55 Å from the crystal's. The coordination there is 6.3. So it has left its phase, as it was cut. Of the compound's crystals that we calculated, each turned and strained to fit, the nearest to its middle is monoclinic (P2₁/c), with the atoms a root-mean-square 0.27 Å off, and the next is tetragonal (P4₂/nmc), at 0.35 Å. That is no close fit.", "energies": {"about": "The film's energy over that of its crystal and the gases, for the area of its two faces, so it's their mean. The cell takes up 4 HF and gives off 2 H2O, as free molecules at 0 K.", "excess_energy_J_per_m2": {"r²SCAN+rVV10": 0.802, "r²SCAN": 0.616, "PBEsol": 0.625, "LDA": 0.702, "one-shot HSE06": 0.623, "HSE06": 0.619, "spread_as_percent_of_the_main_value": 23}, "the_compound's_usual_phase": "monoclinic (P2₁/c)", "the_film's_energy_over_that_phase's_crystal_and_the_gases_meV_per_cation": {"r²SCAN+rVV10": 273.3, "r²SCAN": 234.8, "PBEsol": 237.8, "LDA": 248.5, "one-shot HSE06": 248.4, "HSE06": 247.6}, "its_own_crystal's_part_of_that_meV_per_cation": {"r²SCAN+rVV10": 38.7, "r²SCAN": 54.6, "PBEsol": 55.2, "LDA": 43.3, "one-shot HSE06": 66.1, "HSE06": 66.5}, "energy_of_the_change_from_the_bare_film_eV": {"for": "each pair of charges", "r²SCAN+rVV10": -2.883, "r²SCAN": -2.717, "PBEsol": -2.404, "LDA": -2.752, "one-shot HSE06": -2.368, "HSE06": -2.367, "methods_agree_on_the_sign": "yes"}}, "r²SCAN+rVV10_stress": {"about": "The film's stress beyond its crystal's, as the mean of its two faces. It's positive where a face would shrink, and x is along the cell's first axis.", "excess_stress_N_per_m": {"xx": -1.44, "yy": 4.98, "xy": 0.29}}, "r²SCAN+rVV10_polarisation": {"the_crystal's_bound_charge_by_formal_charges": "0.91 e on each face of the cell (39 μC/cm²), positive on the bottom", "opposite_charge_of_the_moved_ions_e": 2}, "levels_eV": {"the_top's_vacuum_over_the_bottom's": {"r²SCAN+rVV10": -0.42, "r²SCAN": -0.42, "PBEsol": -0.39, "LDA": -0.38, "HSE06": -0.47}, "about_the_edges": "Against the vacuum beside each face. The film's own edges are its last filled and first empty levels, wherever in the film they lie. The crystal's edges are those of the bulk, placed by the mean potential at the middle layers' cations, so they leave out surface states and confinement.", "the_film's_own_edges": {"r²SCAN+rVV10": {"top": {"ionisation_energy": 6.04, "electron_affinity": 2.31}, "bottom": {"ionisation_energy": 6.46, "electron_affinity": 2.73}, "gap": 3.73}, "one-shot HSE06": {"top": {"ionisation_energy": 6.75, "electron_affinity": 1.83}, "bottom": {"ionisation_energy": 7.17, "electron_affinity": 2.25}, "gap": 4.93}, "HSE06": {"top": {"ionisation_energy": 6.63, "electron_affinity": 1.9}, "bottom": {"ionisation_energy": 7.1, "electron_affinity": 2.37}, "gap": 4.73}}, "the_crystal's_edges": {"r²SCAN+rVV10": {"top": {"ionisation_energy": 6.22, "electron_affinity": 1.64}, "bottom": {"ionisation_energy": 6.64, "electron_affinity": 2.06}, "gap": 4.58}, "one-shot HSE06": {"top": {"ionisation_energy": 6.97, "electron_affinity": 1.17}, "bottom": {"ionisation_energy": 7.39, "electron_affinity": 1.59}, "gap": 5.79}, "HSE06": {"top": {"ionisation_energy": 6.87, "electron_affinity": 1.16}, "bottom": {"ionisation_energy": 7.34, "electron_affinity": 1.63}, "gap": 5.71}}, "change_in_the_crystal's_ionisation_energy_from_the_bare_film_as_the_faces'_mean": {"r²SCAN+rVV10": 0.18, "one-shot HSE06": 0.18, "HSE06": 0.17, "methods_agree_on_the_sign": "yes"}}, "r²SCAN+rVV10_structure": {"about": "Coordinations are Hoppe's effective ones, with their weighted bond lengths. An anion's charge is Bader's, with its hydrogens'. A face's anions are those down to 1.2 Å under its outer layer of cations.", "space_group_within_0.05_A": "P1", "its_cut_leaves_two_like_faces": false, "the_crystal": {"coordination": 6.8, "bond_A": 2.139, "bader_charge_e": 2.67, "anions": ["4 O on 3 cations at 2.11 Å, -1.33 e", "4 O on 4 cations at 2.18 Å, -1.34 e"]}, "layers_of_cations_from_the_top": {"coordination": [5.2, 6.8, 6.5, 6.6, 7.0, 6.8, 6.8, 5.6], "bond_A": [2.08, 2.137, 2.132, 2.136, 2.158, 2.147, 2.145, 2.082], "bader_charge_e": [2.62, 2.68, 2.67, 2.66, 2.67, 2.67, 2.67, 2.65]}, "spacings_between_them_A": [1.559, 1.954, 1.823, 1.718, 1.708, 1.79, 1.556], "their_changes_from_the_crystal's_percent": [-13.1, 10.0, 1.6, -3.3, -4.8, 0.8, -13.2], "each_face's_anions_and_any_foreign_ones_inside": {"top": ["1 F on 2 cations at 2.19 Å, -0.79 e", "1 O on 2 cations at 2.01 Å, -1.26 e", "3 O on 3 cations at 2.12 Å, -1.31 e"], "bottom": ["2 F on 2 cations at 2.21 Å, -0.78 e", "3 O on 3 cations at 2.12 Å, -1.28 e"], "inside": ["1 F on 3 cations at 2.28 Å, -0.81 e"]}, "cell_A": [[5.248, 0.0, 0.0], [0.018, 7.142, 0.0], [0.0, 0.0, 27.9]], "fractional_positions": {"O": "0.0389 0.7329 0.7492; 0.2059 0.2538 0.7325; 0.7393 0.2104 0.7236; 0.3488 0.9600 0.6841; 0.2439 0.5104 0.6678; 0.8368 0.8960 0.6639; 0.7460 0.4664 0.6552; 0.1095 0.2125 0.6249; 0.2290 0.7579 0.6027; 0.7275 0.7161 0.5901; 0.3662 0.4582 0.5615; 0.8614 0.3698 0.5412; 0.2535 0.0185 0.5400; 0.7504 0.9782 0.5285; 0.0897 0.7077 0.5044; 0.5936 0.5978 0.4775; 0.2372 0.2649 0.4755; 0.7322 0.2158 0.4624; 0.3929 0.9249 0.4495; 0.8809 0.8230 0.4191; 0.2324 0.5153 0.4124; 0.7463 0.4634 0.3987; 0.0933 0.1351 0.3940; 0.5909 0.0573 0.3578; 0.2524 0.7621 0.3486; 0.3705 0.3727 0.3362; 0.7407 0.7122 0.3342; 0.8892 0.2755 0.3098; 0.2467 0.0118 0.2829; 0.7155 0.9635 0.2675", "F": "0.5907 0.6252 0.7263; 0.6057 0.1410 0.6056; 0.1117 0.6108 0.2733; 0.5505 0.4764 0.2508", "Hf": "0.0179 0.9876 0.7205; 0.5189 0.7225 0.6540; 0.0273 0.4879 0.5968; 0.5192 0.2323 0.5262; 0.0259 0.9962 0.4680; 0.5269 0.7252 0.4048; 0.0233 0.5009 0.3459; 0.5365 0.2134 0.2874", "Zr": "0.9601 0.4789 0.7195; 0.4522 0.2477 0.6743; 0.9710 0.9767 0.5914; 0.4536 0.7492 0.5313; 0.9559 0.4821 0.4663; 0.4508 0.2452 0.4071; 0.9648 0.9825 0.3377; 0.4616 0.7636 0.2847"}}, "notes_on_the_results": {"doubts": ["By formal charges, the crystal's polarisation and any moved ions leave over 11 μC/cm² on each face. So its energy and stress include those of the field and the changed polarisation throughout it, and aren't its faces' own.", "The bare film that its change counts from lies on another cut of the crystal, so that change includes rearranging the film from one cut to the other.", "The bare film that its change counts from is only metastable, 0.35 J/m² over one that has left the phase, in r²SCAN+rVV10.", "It seems to have split into two opposed polar domains, so no shift is given.", "No barrier towards the lower film was calculated, so this one may only rest on a shoulder on the way there."]}, "run_times": ["a crystal's r²SCAN+rVV10 relaxation in VASP, with steps from PET-MAD, 5 runs (12 to 24 atoms): 246 to 776 s each on 16 vCPUs (AMD EPYC, Intel Xeon).", "a search of the faces with the learned potential PET-MAD, 6 runs (48 to 50 atoms): 255 to 866 s each on 16 vCPUs (AMD EPYC, Intel Xeon).", "a film's r²SCAN+rVV10 relaxation in VASP, with steps from PET-MAD, 15 runs (48 to 50 atoms): 423 to 2,193 s each on 16 vCPUs (AMD EPYC, Intel Xeon).", "relaxations with the learned potential PET-MAD, 4 runs (48 to 50 atoms): 43 to 83 s each on 8 vCPUs (AMD EPYC, Intel Xeon).", "a film's single points in VASP, in r²SCAN+rVV10, r²SCAN, PBEsol and the LDA, with Bader's charges by critic2, 2 runs (48 to 50 atoms): 595 to 793 s each on 16 vCPUs (AMD EPYC, Intel Xeon).", "a film's one-shot HSE06 single point in VASP, after one in r²SCAN+rVV10, 2 runs (48 to 50 atoms): 693 to 780 s each on 16 vCPUs (AMD EPYC).", "a film's HSE06 single point in VASP, after one in r²SCAN+rVV10, 2 runs (48 to 50 atoms): 4,811 to 10,168 s each on 32 vCPUs (AMD EPYC).", "a crystal's single points in VASP, in r²SCAN+rVV10, r²SCAN, PBEsol and the LDA, with Bader's charges by critic2 (12 atoms): 135 s on 8 vCPUs (AMD EPYC).", "a crystal's one-shot HSE06 single point in VASP, after one in r²SCAN+rVV10, 3 runs (12 atoms): 174 to 210 s each on 8 vCPUs (AMD EPYC).", "a crystal's HSE06 single point in VASP, after one in r²SCAN+rVV10, 3 runs (12 atoms): 929 to 1,441 s each on 32 vCPUs (AMD EPYC).", "a crystal's single points in VASP, in r²SCAN+rVV10, r²SCAN, PBEsol and the LDA, with Bader's charges by critic2, 2 runs (12 atoms): 169 to 322 s each on 16 vCPUs (AMD EPYC).", "a molecule's r²SCAN+rVV10 relaxation in VASP, and its single points in the other functionals, 2 runs (2 to 3 atoms): 457 to 496 s each on 16 vCPUs (AMD EPYC)."]}